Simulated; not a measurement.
{"formula": "EuRh2As2", "space_group": "I4/mmm", "property": "magnetic moments under pressure", "method": {"name": "r²SCAN, from cells of slightly less and more volume with the shape and atoms relaxed, at 0 K", "program": "dft", "known_error": "In our tests of r²SCAN on three strongly magnetic metals, the net moment's fall with pressure was within 12% of the measured one in two of them, but three times too small in YFe₂, and in 29 crystals whose d ln m/d ln V was 1 or more, another meta-GGA found no magnetic order in half, and typically differed by a factor of two in the rest."}, "notes": ["The remaining notes are on the crystal's structure and ground state.", "r²SCAN puts Eu's filled 4f levels too high, which narrows the gap of a compound of divalent Eu or closes it, and its volume can be 5% too small.", "r²SCAN can choose the wrong magnetic order in a metal."], "structure": {"cell": {"a": 4.006, "c": 11.918}, "sites": [["Eu", "2a", 0, 0, 0], ["Rh", "4d", 0, 0.5, 0.25], ["As", "4e", 0, 0, 0.3678]], "relaxed_in": "r²SCAN", "starting_structure": "a calculated one from the Materials Project"}, "values": {"log_moment_slope_with_log_volume": 0.01, "hydrostatic_bulk_modulus_GPa": 79.8}, "ground_state": {"method": "r²SCAN", "program": "dft", "energy_above_hull_meV_per_atom": 0, "magnetic_order": "antiferromagnetic"}, "notes_on_the_results": {"notes": ["With 2% less and more volume (steps of 0.02 in ln V), and the shape and atoms relaxed, in the same magnetic order, the pressure changes by +1.70 and −1.49 GPa, which is a bulk modulus of 79.8 GPa. Each 1% of volume changes a by 0.15% and c by 0.69%.", "The integral of the spin density's size, which is 1.47 μB per atom, changes by −0.04% when squeezed and by −0.02% when stretched, so d ln m/d ln V is 0.01."]}, "run_times": {"this_property": ["r²SCAN relaxation in a fixed cell, 5 runs (10 atoms, 432 k-points, spin-polarised): from 18 s (1 step) to 34 s (3 steps) on 16 vCPUs (AMD EPYC), summing to 2.2 min."]}}